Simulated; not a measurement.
{"film": "Ru", "face": "Ru(0001)", "precursor": "Ru3(CO)12", "co_reactants": ["N2H4"], "about": "A calculated cycle of thermal atomic layer deposition (ALD), in growth on one face of the film itself, so it says nothing of nucleation on another material. Its values are calculated, and use a measurement only where they say so. The precursor and the process may never have been tried, and volatility wasn't calculated. * marks an adsorbed species, (g) a gas and (s) a solid. Formulas show which atoms are joined, and no multiple bonds.", "caveat": "In rev-vdW-DF2's tests of this slab with Cl, CO and an adatom, a finer k-mesh than the energies' moved an energy of adsorption by up to 0.01 eV (0.5%), a wider cell (where the site was the same) by 0.01 eV (0.6%), and more held layers by 0.07 eV (3.3%), where the percentages are of those energies' mean size.", "series": ["Thermal ALD on Ru(0001) with N2H4, in which the metal's precursor changes", "Thermal ALD on Ru(0001) from Ru3(CO)12, in which the co-reactant changes", "Thermal ALD from Ru3(CO)12 and N2H4, in which the film or its face changes"], "conditions": "Ru3(CO)12 at 10 Pa for 2 s, then N2H4 at 100 Pa for 10 s, each followed by 5 s in vacuum. Single Ru(CO)4 units are in equilibrium with larger molecules, which are taken to land as such units with no barrier.", "method": {"slab": "The slab was cut from the crystal at rev-vdW-DF2's lattice (a = 2.711, c = 4.276 Å), and is 6.4 Å thick, with its lowest 50% of atoms held.", "dft": "Plane-wave PAW DFT in our DFT code. Each adsorbed fragment and each step was calculated alone on a slab about 11 to 14 Å wide. Learned potentials proposed poses and paths, and rev-vdW-DF2 gave the structures and the adsorbates' harmonic vibrations. r²SCAN+rVV10, optB88-vdW and RPBE are single points on those. optB88-vdW is close kin to rev-vdW-DF2, so their agreement shows little. RPBE has no dispersion, and can leave a molecule unbound on those structures, which acts as a false barrier to its landing, so its kinetics means little for bulky precursors.", "network": "The steps were listed by rule: the loss of each ligand, the scissions of small fragments, chosen transfers of H and of ligands, and the ways to volatile products. A step outside that list may be faster. A metal complex or silane that any of our cycles doses is taken only in the pose in which it lands, even where a step makes it on the face. Some have a form that is lower by 0.2 to about 2 eV, so such a step can be far too slow. No step here joins C* to C2*, which can matter. ", "rates": "Harmonic transition-state theory, on the adsorbates' own modes less a saddle's lowest, with those under 50 cm⁻¹ raised to that, and ideal gases with their full entropy. There's no tunnelling, and equivalent paths count once. Diffusion and a molecule's landing in its adsorbed state are assumed to have no barrier. An atom joins or leaves a solid, with no barrier, as a bare adatom. On a flat face a lone one usually lies well above the solid, so the last ligand may leave more easily at a real step or island. A metal atom can also do so with one of the face's O, as at a kink, and in a further run with one halogen. Either can give etching, which may or may not be real. Where DFT's layers of a compound film's own elements, or of Al or Zn, gather into islands, atoms also pass straight between those and the solids, which can speed etching as well as growth, though a step's values are a lone adatom's. Other atoms first have to leave theirs.", "simulation": "Our own mean-field rate equations, with 15 sites a nm² and nothing fitted to measurements, ran from the clean face for up to 100 cycles. Residues can go on building up for thousands, so even a growth that isn't marked as still changing may later fall, or stop. By-products never return, one with a metal, Si or B but no C or H leaves no faster than its vapour pressure in that functional allows (where it isn't also a reactant, and the calculated solids and 100 Pa of O2 can make it up; RPBE's is often many powers of ten above the others', and can give false etching), and the face keeps its structure. In a cycle, residues stay on top and block the face, and a solid that their chemical potentials favour is only noted. The precursor was also run by itself, on the steps that all its cycles on this face share, and once more with its metal's carbides, nitrides, oxides and phosphides free to grow and one atomic layer of the film within reach. Any carbon of its own can also become graphite, with no barrier, in a third such run, and in no other. In those three its own O, and its N except on a nitride, are crowded as its other fragments are. No other solid has a surface of its own, so the model can miss the growth of an oxide that ends a real window. The cycles ended sooner only where they repeated exactly, or were very slow to integrate. Any others are marked as still changing if their deposit varied by over 5% plus 0.005 atoms a nm² in the last 30, unless they swing. A swing's mean can depend on the time steps. Bare foreign adatoms that are under 1e-20 a site name no solid, unless the face also holds islands of them, or bare carbon chains.", "crowding": "A fragment's binding weakens as in DFT's layers of it, or of one with the same two or more atoms other than H, and steeply beyond the densest, which a small cell can make too sharp for a large ligand. Any other, and NH3, is raised by the layer's spreading pressure times its van der Waals footprint, and if it's volatile by at most its binding. Any attraction in DFT's layers is left out, unless single atoms gather into islands. A gas with a calculated vapour pressure counts as volatile above 1e-4 Pa, a sharp switch that can itself start or stop the growth. Only this cycle's own layers lend their curves, so another cycle on this face may crowd the same fragment differently. A molecule that may lie on top of the layer takes almost no room, so one that evaporates slowly can pile up past a layer. A metal complex's saddle is raised as its reactants are, and any other by the mean of its two sides. There are no hydrogen bonds between unlike species, so NH3 and H2O are hindered too much. In 5678 of our rev-vdW-DF2 calculations of a fragment or a saddle in a layer of another, made after this rule was chosen, the mean rise was 0.52 eV, and 0.80 eV by this rule, whose mean error was 0.50 eV (77% of the rises' mean size). 40% of those layers were of O, CO, Cl or F, and 75% on pure metals. A full layer can jam, since a step's products need their whole size in it, which can give a false lack of growth. Growth can be very sensitive to those sizes: making one residue 7% smaller cut one cycle's a hundredfold, and giving fragments that differ only in H their own sizes, in place of one, moved some onsets by over 200 K, in several functionals alike. The model also assumes that H crowds only H, that bare metal atoms crowd only each other, that a co-reactant's own O, N, halogen, Si, B, Al or Zn species crowd only each other (but for O beside a halide or oxide precursor), and that all the rest crowd each other. In DFT's layers those groups do crowd each other. The assumption stands in for a real layer's defects and for reactions on top of it, so the groups' amounts can add up to more than a real face holds. One further run has a single group."}, "checks_against_measurements": ["This model missed our pass mark against published processes (70% of each outcome right, and temperatures within 50 K, better than guessing their median and 75% in order). So did an earlier version, whose cases guided its changes. It ran at its own doses, on flat faces, and is fitted to no case, but wasn't built blind to any. Growth counted, self-limited or not, at any temperature that the paper tried, unless one foreign solid stayed favoured. The figures are rev-vdW-DF2's. Its new cases are too few for a pass. Of 6 processes that grew the metal, it grew it in 3, but all of those are just old cases with one more dose. In 6 that grew an oxide or a nitride, it grew no metal, but nothing else either. For 7 precursors, its temperatures of decomposition were a mean 219 K from the published ones (42% of the absolute temperature; +162 K with its sign), or 120 K (23%; +40 K) if their carbon can become graphite, against 85 K for guessing their median. Many of the published ones are only upper bounds, and one is disputed. On the old cases, which are no test of the changes, it grew the metal in 19 of the 24 that did (RPBE in 4, and rev-vdW-DF2 in 2 if every adsorbate crowds every other), and wrongly in 3 of the 11 that didn't. It was off by 78 K (16%; +58 K) in 18 lowest reported temperatures of growth, against 47 K for guessing, and by 267 K (50%; +255 K) in 8 of decomposition, or 126 K (24%; +37 K) with graphite, against 86 K. Temperatures outside 50 to 650 °C count as those ends, and without graphite 9 of the 15 precursors didn't decompose below 650 °C. Most of the processes that grew the metal burn the ligands of Ru, Rh or Ir, and none confirms the model's growth from a chloride, or of a silicide or an aluminide.", "Against the tabulated enthalpies of 26 whole reactions of 12 precursors (halides, carbonyls and RuO₄), for each molecule of precursor, the mean absolute error was 1.57 eV (47% of the mean size) in rev-vdW-DF2, 1.59 (47%) in r²SCAN+rVV10, 1.94 (57%) in optB88-vdW and 1.76 (52%) in RPBE. Every one was too far uphill in every method, so the methods' spread doesn't show this error. VASP repeated three of them in all but RPBE, and was a further 0.05 to 0.36 eV uphill (2% to 13% of the error). In rev-vdW-DF2, 93 differences between them of over 0.3 eV (5.1 on average) were 15% off, and 95% had the right sign. So rev-vdW-DF2 missed our pass mark (0.5 eV and 15%). For 3 that burn two precursors' ligands, the mean absolute error was 5.53 eV (8.9% of the mean size) in rev-vdW-DF2, 4.46 (7.1%) in r²SCAN+rVV10, 5.67 (9.1%) in optB88-vdW and 4.88 (7.8%) in RPBE. So rev-vdW-DF2 missed our pass mark (the same).", "Against 15 barriers of small molecules on Ru, Rh, Ir and NiAl, derived from measurements (three are those of functionals that match molecular beams, one of them RPBE), the mean absolute error was 0.41 eV (46% of the mean size) in rev-vdW-DF2, 0.50 (55%) in r²SCAN+rVV10, 0.35 (39%) in optB88-vdW and 0.16 (18%) in RPBE. On average rev-vdW-DF2 put the 7 from the gas 0.56 eV (77%) too low, the 5 splittings on the surface 0.29 eV (31%) too low and the 3 recombinations 0.28 eV (22%) too high. In rev-vdW-DF2, 29 differences between them of over 0.2 eV (0.87 on average) were 58% off, and 86% had the right sign. So rev-vdW-DF2 missed our pass mark (0.2 eV and 25%, with differences under 50% off and 85% right in sign). RPBE met it. Trends between faces are barely tested. No measured case had a halogen, a precursor or a large ligand, or was on Mo or a silicide.", "Against 9 binding energies of H, O and small molecules on Ru, Rh and Ir, derived from measurements, the mean absolute error was 0.33 eV (29% of the mean size) in rev-vdW-DF2, 0.49 (43%) in r²SCAN+rVV10, 0.33 (29%) in optB88-vdW and 0.29 (25%) in RPBE. In rev-vdW-DF2, all of them were too strong. RPBE's error is mostly that of NH₃ and two alkanes, which it binds too weakly or not at all. In rev-vdW-DF2, 7 differences between them of over 0.2 eV (0.61 on average) were 25% off, and 100% had the right sign. So rev-vdW-DF2 missed our pass mark (0.2 eV and 25%, with differences under 50% off and 85% right in sign). Trends between faces are barely tested. No measured case had a halogen, a precursor or a large ligand, or was on Mo or a compound."], "this_network": {"fragments": 50, "steps": {"with a saddle": 79, "with no saddle on their lowest proposed path": 2, "with an estimated top": 1}, "layers": 16}, "how_steps_are_given": "Each functional's list is the reaction energy and the barrier (electronic, in eV), and log10 of the rate constant per second at 200, 300 and 400 °C. All are for the bare face, and count from reactants that lie apart, so crowding changes them. A rate is the constant times each reactant's coverage, and a landing's is for one site at its dose's pressure. The bonds and the prefactor are rev-vdW-DF2's, and the prefactor goes with the electronic barrier at 300 °C. The lists of fastest steps rank only scissions, chosen transfers and desorption, and not additions or most other reverse steps, which may be faster.", "cycle": {"simulation": "rev-vdW-DF2's at 75 °C", "outcome": "unlimited growth", "its last cycle's balance for each Ru atom, to two figures, without traces but with side reactions, which an endless supply of gas can make huge": "0.33 Ru3(CO)12(g) → Ru(s) + 4 CO(g)", "route": "One closed route along that cycle's net flows, for one unit of Ru. Others run beside it, so its net reaction needn't be the balance. On balance this route takes up no N2H4.", "net": {"reaction": "1/3 Ru3(CO)12(g) → Ru(s) + 4 CO(g)", "electronic energy, and free energy at 200, 300 and 400 °C with each gas at 1 bar, in eV": {"rev-vdW-DF2": [3.2, 0.4, -0.13, -0.66], "r²SCAN+rVV10": [3.44, 0.64, 0.11, -0.41], "optB88-vdW": [3.18, 0.38, -0.15, -0.68], "RPBE": [2.75, -0.05, -0.58, -1.11]}, "agreement": "The functionals disagree on the sign at 300 °C, where they differ by up to 0.69 eV, or 285% of its mean size.", "by_other_methods": {"about": "Enthalpy at 298 K, partly from measurement. The gases and the solid's free atoms are in each method, in Gaussians, with rev-vdW-DF2's vibrations. The atoms condense by their elements' measured enthalpies of sublimation (CRC Handbook, 2000), and a compound forms from its elements in rev-vdW-DF2. It has no spin–orbit coupling, whose lowering of a heavy atom would put deposition further downhill. No rate or simulation uses it. Against the tabulated enthalpies of 12 reductions of gaseous halides and oxides by H₂, the mean absolute error was 0.46 eV (20% of the mean size) in ωB97M-V, 0.55 (23%) in ωB97M(2) and 0.35 (15%) in CCSD(T). So ωB97M-V missed our pass mark (0.5 eV and 15%). On the 26 reactions by which the slabs' methods were checked, the mean absolute error was 0.72 eV (21% of the mean size) in ωB97M-V, 0.85 (25%) in ωB97M(2) and 0.32 (9.4%) in CCSD(T). On the 3 that burn ligands, the mean absolute error was 1.68 eV (2.7% of the mean size) in ωB97M-V, 1.68 (2.7%) in ωB97M(2) and 0.32 (2.1%) in CCSD(T) (on the 1 that gave a value). No scored case had Rh or Ir.", "enthalpy_at_25_°C_eV": {"ωB97M-V": 1.38, "ωB97M(2)": 2.49}}}, "doses": [{"dose": "Ru3(CO)12", "sum": "1/3 Ru3(CO)12(g) + 4 CO* → Ru(CO)4* + 4 CO(g)", "steps": [{"step": "Ru3(CO)12(g) → 3 Ru(CO)4*", "times": "1/3", "rev-vdW-DF2": [-8.9, 0.0, 3.5, 3.4, 1.7], "r²SCAN+rVV10": [-10.4, 0.0, 3.5, 3.5, 3.3], "optB88-vdW": [-8.04, 0.0, 3.5, 3.4, 1.8], "RPBE": [-4.17, 0.0, -3.2, -6.9, -9.4]}, {"step": "CO* → CO(g)", "times": "4", "rev-vdW-DF2": [2.03, 2.03, -5.3, -1.7, 0.8], "r²SCAN+rVV10": [2.22, 2.22, -7.3, -3.4, -0.6], "optB88-vdW": [1.99, 1.99, -4.8, -1.3, 1.1], "RPBE": [1.65, 1.65, -1.2, 1.7, 3.7], "log10_prefactor": 16.2}]}, {"dose": "N2H4", "sum": "Ru(CO)4* → Ru(s) + 4 CO*", "steps": [{"step": "Ru(CO)4* → Ru(CO)3* + CO*", "rev-vdW-DF2": [-0.49, 0.24, 11.0, 11.5, 11.9], "r²SCAN+rVV10": [-0.46, 0.36, 9.8, 10.5, 11.0], "optB88-vdW": [-0.59, 0.1, 12.5, 12.8, 12.9], "RPBE": [-0.72, 0.0, 13.0, 13.1, 13.1], "bonds_at_the_saddle": "Ru–O 2.75 Å", "log10_prefactor": 13.6}, {"step": "Ru(CO)3* → Ru(CO)2* + CO*", "note": "Its top isn't a converged saddle, but is held where a learned potential's was.", "rev-vdW-DF2": [-0.11, 0.21, 11.0, 11.3, 11.6], "r²SCAN+rVV10": [-0.18, 0.24, 10.7, 11.1, 11.4], "optB88-vdW": [-0.08, 0.23, 10.8, 11.2, 11.5], "RPBE": [-0.05, 0.26, 10.4, 10.9, 11.2], "log10_prefactor": 13.2}, {"step": "Ru(CO)2* → Ru(CO)* + CO*", "rev-vdW-DF2": [0.18, 0.41, 9.1, 9.9, 10.5], "r²SCAN+rVV10": [0.25, 0.51, 8.0, 9.0, 9.7], "optB88-vdW": [0.07, 0.33, 10.0, 10.6, 11.1], "RPBE": [-0.23, 0.13, 12.1, 12.4, 12.6], "bonds_at_the_saddle": "Ru–O 3.27 Å", "log10_prefactor": 13.5}, {"step": "Ru(CO)* → Ru* + CO*", "rev-vdW-DF2": [-0.19, 0.27, 10.0, 10.5, 10.9], "r²SCAN+rVV10": [-0.21, 0.27, 9.9, 10.5, 10.8], "optB88-vdW": [-0.22, 0.26, 10.1, 10.5, 10.9], "RPBE": [-0.22, 0.31, 9.6, 10.2, 10.6], "bonds_at_the_saddle": "Ru–C 2.84 Å", "log10_prefactor": 12.9}, {"step": "Ru* → Ru(s)", "reaction_energy_eV": {"rev-vdW-DF2": -1.34, "r²SCAN+rVV10": -1.37, "optB88-vdW": -1.26, "RPBE": -1.24}}]}]}, "competing_reactions": {"fastest_steps_of_each_reactant_and_ligand": {"Ru(CO)4*": [{"step": "Ru(CO)4* → Ru(CO)3* + CO*", "values": "as above"}, {"step": "Ru(CO)4* → Ru(CO)4(g)", "rev-vdW-DF2": [4.19, 4.19, -25.0, -17.3, -11.9], "r²SCAN+rVV10": [4.85, 4.85, -32.2, -23.2, -16.9], "optB88-vdW": [3.91, 3.91, -22.1, -14.8, -9.8], "RPBE": [2.11, 2.11, -3.0, 1.0, 3.7], "log10_prefactor": 19.5}], "N2H4*": [{"step": "N2H4* → 2 NH2*", "rev-vdW-DF2": [-1.65, 0.31, 10.5, 11.0, 11.3], "r²SCAN+rVV10": [-1.76, 0.4, 9.5, 10.2, 10.6], "optB88-vdW": [-1.67, 0.26, 11.0, 11.4, 11.7], "RPBE": [-1.59, 0.29, 10.7, 11.1, 11.4], "bonds_at_the_saddle": "N–N 1.89 Å", "log10_prefactor": 13.7}, {"step": "N2H4* → NH2NH* + H*", "rev-vdW-DF2": [-0.74, 0.86, 6.3, 7.6, 8.4], "r²SCAN+rVV10": [-0.81, 0.93, 5.6, 7.0, 7.9], "optB88-vdW": [-0.68, 0.9, 5.9, 7.2, 8.2], "RPBE": [-0.61, 0.92, 5.7, 7.1, 8.0], "bonds_at_the_saddle": "N–H 1.53 Å", "log10_prefactor": 15.1}, {"step": "N2H4* → N2H4(g)", "rev-vdW-DF2": [1.74, 1.74, -0.6, 2.4, 4.5], "r²SCAN+rVV10": [1.91, 1.91, -2.5, 0.9, 3.2], "optB88-vdW": [1.68, 1.68, 0.0, 2.9, 5.0], "RPBE": [0.78, 0.78, 9.5, 10.8, 11.7], "log10_prefactor": 17.7}], "CO*": [{"step": "CO* → CO(g)", "values": "as above"}, {"step": "CO* → C* + O*", "rev-vdW-DF2": [-0.25, 2.03, -8.7, -5.1, -2.5], "r²SCAN+rVV10": [-0.44, 2.07, -9.1, -5.4, -2.8], "optB88-vdW": [-0.18, 2.13, -9.8, -5.9, -3.2], "RPBE": [0.21, 2.42, -12.9, -8.5, -5.4], "bonds_at_the_saddle": "C–O 1.77 Å", "log10_prefactor": 12.8}]}, "the_precursor_alone": {"about": "One dose and purge of the precursor on the clean face at 400 °C, in rev-vdW-DF2's simulation.", "gases_given_off_less_taken_up_per_nm2": {"CO(g)": 560000, "Ru(CO)4(g)": -140000, "Ru3(CO)12(g)": -1600}, "left_on_each_nm2": {}, "one_of_its_routes": "Ru(CO)4(g) → Ru(s) + 4 CO(g)", "steps": [{"step": "Ru(CO)4(g) → Ru(CO)4*", "rev-vdW-DF2": [-4.19, 0.0, 0.7, 2.8, 3.7], "r²SCAN+rVV10": [-4.85, 0.0, -1.1, 1.3, 2.9], "optB88-vdW": [-3.91, 0.0, 0.6, 2.7, 3.7], "RPBE": [-2.11, 0.0, 3.7, 3.7, 3.7]}, {"step": "Ru(CO)4* → Ru(CO)3* + CO*", "values": "as above"}, {"step": "Ru(CO)3* → Ru(CO)2* + CO*", "values": "as above"}, {"step": "Ru(CO)2* → Ru(CO)* + CO*", "values": "as above"}, {"step": "Ru(CO)* → Ru* + CO*", "values": "as above"}, {"step": "CO* → CO(g)", "times": "4", "values": "as above"}, {"step": "Ru* → Ru(s)", "values": "as above"}]}, "by_thermodynamics": {"about": "Each reactant's most favourable overall reaction by itself or with the film, whatever its rate, among the calculated solids and this network's gases, by rev-vdW-DF2's free energy at 300 °C.", "Ru3(CO)12": {"reaction": "Ru3(CO)12(g) → 3 Ru(s) + 6 C(s) + 6 CO2(g)", "electronic energy, and free energy at 200, 300 and 400 °C with each gas at 1 bar, in eV": {"rev-vdW-DF2": [-5.62, -7.98, -8.47, -8.93], "r²SCAN+rVV10": [-5.62, -7.99, -8.47, -8.94], "optB88-vdW": [-5.04, -7.4, -7.89, -8.35], "RPBE": [-4.58, -6.95, -7.43, -7.9]}, "agreement": "The functionals agree on the sign at 300 °C, where they differ by up to 1.04 eV, or 13% of its mean size."}, "N2H4": {"reaction": "N2H4(g) → 2 H2(g) + N2(g)", "electronic energy, and free energy at 200, 300 and 400 °C with each gas at 1 bar, in eV": {"rev-vdW-DF2": [-0.21, -1.88, -2.13, -2.38], "r²SCAN+rVV10": [-0.06, -1.73, -1.98, -2.23], "optB88-vdW": [-0.34, -2.0, -2.25, -2.51], "RPBE": [-0.4, -2.07, -2.32, -2.57]}, "agreement": "The functionals agree on the sign at 300 °C, where they differ by up to 0.34 eV, or 16% of its mean size."}}, "decomposition_in_the_gas": {"method": "Single points in Gaussian bases in our DFT code, on PBE0-D3(BJ) structures, for the single steps that a search with the learned potential OrbMol-v2 found likeliest. Saddles have transition-state theory's rates, and bonds that break without one a ceiling, from rejoining at every collision. The rates are for 10 Pa of the vapour in 100 Pa of N2, and are forward ones alone, so less is lost where the products rejoin. Surfaces, chains and routes of several steps aren't counted, and can be far faster. Against 5 measured rates of silanes' and aluminium alkyls' eliminations at high pressure, the rates were off by a mean factor of 18.1 in ωB97M-V, 19.8 in PBE0-D3(BJ) and 86.0 in r²SCAN-D4. As free-energy barriers, in ωB97M-V, 8 differences between them of over 0.2 eV (0.68 on average) were 29% off, and 100% had the right sign. So ωB97M-V missed our pass mark (tenfold, with differences under 50% off and 85% right in sign). No transition metal's rate was checked, nor the slowing at low pressure. These rates aren't in the simulation.", "Ru3(CO)12": {"fastest_at_400_°C": "Ru(CO)4 → Ru(CO)3 + CO", "log10 of a ceiling on the calculated channels' forward rate per second at 200, 300 and 400 °C": {"ωB97M-V": [-1.8, 1.8, 3.9], "PBE0-D3(BJ)": [0.5, 3.7, 4.4], "r²SCAN-D4": [1.1, 4.1, 5.3], "ωB97M(2)": [-1.0, 2.4, 4.8]}, "notes_on_the_results": {"doubts": ["The splitting of Ru3(CO)12 isn't counted as decomposition. In ωB97M-V, under 0.1% of the formula units in 10 Pa are single Ru(CO)4 at 100 °C, and 94.7% at 400 °C. The total lacks their reactions with each other, and the oligomers' own channels, but for a neutral ligand's loss."]}}, "N2H4": {"fastest_at_400_°C": "N2H4 → 2 NH2", "doubts": ["The total lacks N2H4 → NHNH + H2, which has no rate but may be faster."], "log10 of a ceiling on the calculated channels' forward rate per second at 200, 300 and 400 °C": {"ωB97M-V": [-16.7, -11.6, -8.0], "PBE0-D3(BJ)": [-16.1, -11.1, -7.6], "r²SCAN-D4": [-13.5, -9.0, -5.9], "ωB97M(2)": [-16.8, -11.7, -8.1], "CCSD(T)": [-15.6, -10.7, -7.3]}}}}, "simulated_growth": {"about": "Simulated every 25 °C. Growth is the metal's atoms a nm² in the last cycle, and counts from 0.15. It's unlimited, as in chemical vapour deposition, if it's over 30 or if a dose of the precursor by itself still deposits over a quarter as much after 200 to 1,900 s of it, on the shared steps, which lack any traps or routes that this cycle's add. That deposit may then still be changing, by tenfold or more. What one reactant deposits otherwise is named at about that share, and etching is a net loss of the metal. Such rates assume an endless supply of gas. Self-limited growth needn't be saturated, since the cycle may clear the residues that stop a reactant by itself. A window is where growth is self-limited, the metal's share of the deposit is within 9 at.% of the film's, the precursor doesn't go on depositing with its residues, and no foreign solid is named. One is named only if it's favoured at the end of every dose (in unlimited growth, of the precursor's), among the elements and the incomplete set of compounds, nearly all binary, that were calculated. The face also has to hold over one atom a nm² of each of its foreign elements, even if only in whole ligands, so a solid may be favoured within a window too. Of several, the one that gains most for each of its atoms is named, though another may be more stable. All four functionals put every checked deposition from a halide, a carbonyl or RuO4 too far uphill, by about half of its enthalpy's mean size, so a lack of growth, or etching, may be false even where they agree.", "doubt": "The precursor's carbon has no sink in the model's main runs, so any that stays shuts the face, and limits the growth by assumption. A lack of deposition by the precursor alone, or a window's upper end, is therefore no sign that it's stable. In the other limit, if its carbon can also become graphite with no barrier, which may be too easy, the precursor alone first goes on depositing at 100 °C in rev-vdW-DF2. Only bare C atoms and chains become graphite, so any other fragments can jam the face, and delay that by over 100 K.", "rev-vdW-DF2": {"outcomes": {"50 °C": "no growth of Ru", "75 to 275 °C": "unlimited growth", "300 °C": "unlimited growth, with solid C favoured", "325 to 350 °C": "unlimited growth", "375 to 650 °C": "unlimited growth, with solid C favoured"}, "°C": [100, 150, 200, 250, 300, 350, 400], "Ru in a cycle": [1.7, 39, 1200, 18000, 160000, 190000, 140000], "Ru from the precursor alone, with no sink for its carbon": [1.7, 39, 1200, 18000, 160000, 190000, 140000], "Ru from the precursor alone, if its residues can form solids, and its carbon graphite, with no barrier": [1.7, 39, 1200, 18000, 160000, 190000, 140000], "C left in broken ligands by its first dose": [0, 0, 0, 0, 0, 0, 0], "at_50_°C_where_the_cycles_give_no_growth": {"left_on_each_nm2": {"NH*": 11, "CO*": 5.3, "H*": 4.0, "Ru(CO)4*": 1.8}, "most_limiting_step": "CO* → CO(g), in the dose and purge of Ru3(CO)12. Its barrier on the bare face is 2.03 eV. Made ten times faster both ways, it raises the growth a few cycles later from 0.013 to 0.066, the most of 11 tried that pile up no residue. Over the last 20 of 200 more cycles the mean growth is 0.079 with that haste, and 0.013 without."}}, "r²SCAN+rVV10": {"outcomes": {"50 to 100 °C": "no growth of Ru", "125 to 300 °C": "unlimited growth", "325 to 650 °C": "unlimited growth, with solid C favoured"}, "°C": [100, 150, 200, 250, 300, 350, 400], "Ru in a cycle": [0.15, 4.5, 86, 1800, 22000, 170000, 220000], "Ru from the precursor alone, with no sink for its carbon": [0.059, 4.5, 86, 1800, 22000, 170000, 220000], "Ru from the precursor alone, if its residues can form solids, and its carbon graphite, with no barrier": [0.059, 4.5, 86, 1800, 22000, 170000, 220000], "C left in broken ligands by its first dose": [0, 0, 0, 0, 0, 0, 0.009], "at_100_°C_where_the_cycles_give_no_growth": {"left_on_each_nm2": {"NH*": 11, "H*": 4.0, "Ru(CO)4*": 2.9, "CO*": 1.2}, "most_limiting_step": "CO* → CO(g), in the dose and purge of Ru3(CO)12. Its barrier on the bare face is 2.22 eV. Made ten times faster both ways, it raises the growth a few cycles later from 0.15 to 1, the most of 3 tried that pile up no residue. Over the last 20 of 200 more cycles the mean growth is 1 with that haste, and 0.15 without."}}, "optB88-vdW": {"outcomes": {"50 °C": "no growth of Ru", "75 to 500 °C": "unlimited growth", "525 to 650 °C": "unlimited growth, with solid C favoured"}, "°C": [100, 150, 200, 250, 300, 350, 400], "Ru in a cycle": [2.2, 130, 3200, 42000, 250000, 200000, 140000], "Ru from the precursor alone, with no sink for its carbon": [2.2, 130, 3200, 42000, 250000, 200000, 140000], "Ru from the precursor alone, if its residues can form solids, and its carbon graphite, with no barrier": [2.2, 130, 3200, 42000, 250000, 200000, 140000], "C left in broken ligands by its first dose": [0, 0, 0, 0, 0, 0, 0], "at_50_°C_where_the_cycles_give_no_growth": {"left_on_each_nm2": {"CO*": 12, "NH*": 11, "H*": 0.51, "N*": 0.08}, "most_limiting_step": "CO* → CO(g), in the dose and purge of Ru3(CO)12. Its barrier on the bare face is 1.99 eV. Made ten times faster both ways, it raises the growth a few cycles later from 0.038 to 0.22, the most of 3 tried that pile up no residue. Over the last 20 of 200 more cycles the mean growth is 0.22 with that haste, and 0.038 without."}}, "RPBE": {"outcomes": {"50 to 650 °C": "unlimited growth"}, "°C": [100, 150, 200, 250, 300, 350, 400], "Ru in a cycle": [1200, 21000, 140000, 160000, 150000, 140000, 140000], "Ru from the precursor alone, with no sink for its carbon": [1200, 21000, 140000, 160000, 150000, 140000, 140000], "Ru from the precursor alone, if its residues can form solids, and its carbon graphite, with no barrier": [1200, 21000, 140000, 160000, 150000, 140000, 140000], "C left in broken ligands by its first dose": [0, 0, 0, 0, 0, 0, 0]}, "rev-vdW-DF2, if every adsorbate crowds every other": {"50 to 200 °C": "no growth of Ru", "225 to 650 °C": "unlimited growth"}}, "one_simulated_cycle": {"about": "Cycle 100 of rev-vdW-DF2's simulation at 75 °C, on each nm². Only the largest amounts are given.", "doses": [{"dose": "Ru3(CO)12", "gases_given_off_less_taken_up": {"CO(g)": 1.4, "Ru3(CO)12(g)": -0.12}, "left_after_its_purge": {"CO*": 11, "NH*": 10, "H*": 2.1, "N*": 0.59, "Ru(CO)4*": 0.3}}, {"dose": "N2H4", "gases_given_off_less_taken_up": {"CO(g)": 0.047, "H2(g)": 0.0086}, "left_after_its_purge": {"CO*": 12, "NH*": 10, "H*": 2.1, "N*": 0.59}}]}, "simulated_window_up_to_400_°C": {"rev-vdW-DF2": "none", "r²SCAN+rVV10": "none", "optB88-vdW": "none", "RPBE": "none", "agreement": "No functional has one.", "rev-vdW-DF2, if every adsorbate crowds every other": "none"}}